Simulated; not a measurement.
{"material": "amorphous Ti₀.₇Si₀.₃O₁.₂₂N₀.₅₂ on Ge", "family": "amorphous insulators on silicon, germanium and other cubic channels", "design": {"channel": "Ge", "host": "Ti", "guest": "Si", "share": 0.3, "nitrogen": 0.3}, "what": "one cell of amorphous Ti₀.₇Si₀.₃O₁.₂₂N₀.₅₂", "formula": "Ti28N20O50Si12", "method": "Quenched from the melt with the learned potential PET-MAD, which also gave the vibrations, and relaxed with its cell in r²SCAN (our DFT code). The gap with vibrations is from one snapshot, so its difference from the gap at rest is noisy. A gap is at Γ. It passes over one filled level for every 20 anions, and up to as many empty ones that are spread over fewer than ten atoms. The number of empty levels that are passed over is 2 in r²SCAN, 2 in HSE06, and in dielectric-dependent PBE0 2 at rest and 4 in the snapshot. So those four gaps may not all end on the same level. With 2 empty levels passed over in each, and the same filled ones, the gaps would be 2.77, 3.81, 4.23 and 4.13 eV. Our DFT code is version 0.2.0, and VASP is version 6.6.1, in our patched build r10. PET-MAD gives forces in two ways, as the gradient of its energy and by a quicker direct prediction, which needn't agree with it. This cell was quenched with the gradient, and the glasses in the method's own check against measurements with the direct forces. The optical permittivity is from r²SCAN in VASP.", "check_against_measurements": {"summary": "This method failed its check, against internal photoemission from one group on 12 channels and photoemission from seven groups on silicon. Between channels, a change in the insulator's conduction edge over the channel's valence edge was 0.68 eV off (root mean square), where 0.5 was allowed and predicting no change gives 0.70. A change of insulator was 0.69 eV off for electrons, against 0.64, and 0.87 for holes, against 0.92. Without silica, both were about twice as far off as predicting no change. Against internal photoemission, the conduction edges of insulators other than silica lay 0.5 eV too low on silicon, on average, and 0.5 eV too high on germanium. Barriers for holes were 0.7 eV too high on average, and Al₂O₃'s and HfO₂'s on silicon 0.9 to 2.3 eV too high. Nine of the alloy channels weren't compared, SiGe among them. The channel's gap, which the barrier for electrons subtracts, is unchecked, as are the density, the permittivity and the bonds.", "properties": {}}, "caveats": ["By our own rule, a cell is partly crystallised if its cations' strongest Bragg peak is over half a perfect crystal's. Glassy ones have 0.15 to 0.4 of it, and some lie between.", "The hybrid's gaps of these glasses can miss those of real films by about 2 eV either way. Silica's is 9.9 eV against a measured 8.9 (Afanas'ev and Stesmans, 2000)."], "quench_ps": 13.8, "partly_crystallised": false, "density_g_cm3": 3.2, "optical_permittivity_zz": 4.729, "gap_ev": {"r2scan": 2.772, "hse06": 3.806, "dielectric_dependent_pbe0": 4.232, "dielectric_dependent_pbe0_with_vibrations": 4.293}, "cations": {"Si": {"anions_around": 4.0, "median_bond_angstrom": 1.66}, "Ti": {"anions_around": 5.071, "median_bond_angstrom": 1.954}}, "largest_force_left_ev_angstrom": 0.044, "structure_from_learned_potential": {"lattice_angstrom": [[11.323, 0.0, 0.0], [0.0, 11.323, 0.0], [0.0, 0.0, 11.323]], "sites_fractional": [["Ti", 0.5717, 0.2484, 0.0953], ["O", 0.1186, 0.563, 0.5462], ["O", 0.8656, 0.9273, 0.5162], ["Ti", 0.9881, 0.9241, 0.1401], ["Si", 0.7629, 0.3247, 0.9175], ["Ti", 0.0502, 0.9294, 0.8604], ["O", 0.8128, 0.5816, 0.1038], ["Ti", 0.1174, 0.1813, 0.42], ["Ti", 0.3074, 0.4243, 0.2567], ["O", 0.8495, 0.0328, 0.1808], ["Si", 0.5827, 0.7106, 0.9681], ["O", 0.498, 0.5916, 0.9563], ["O", 0.3065, 0.5346, 0.1342], ["Si", 0.1558, 0.1073, 0.0231], ["Ti", 0.2546, 0.9363, 0.2419], ["Si", 0.1046, 0.9276, 0.5819], ["O", 0.9283, 0.6292, 0.7758], ["O", 0.3811, 0.8612, 0.1358], ["Ti", 0.2838, 0.7311, 0.8168], ["O", 0.2175, 0.8795, 0.839], ["O", 0.3545, 0.2697, 0.2923], ["O", 0.3362, 0.7073, 0.5266], ["N", 0.4807, 0.7248, 0.3634], ["Ti", 0.0809, 0.467, 0.4069], ["O", 0.3996, 0.6352, 0.732], ["O", 0.6927, 0.2565, 0.2053], ["Si", 0.2394, 0.5366, 0.0087], ["N", 0.0136, 0.8776, 0.6978], ["O", 0.5085, 0.2513, 0.9248], ["N", 0.2745, 0.2179, 0.7469], ["O", 0.3254, 0.4157, 0.624], ["O", 0.0644, 0.0551, 0.5217], ["N", 0.0972, 0.8029, 0.5], ["O", 0.6283, 0.7239, 0.1076], ["Ti", 0.4729, 0.422, 0.9606], ["Ti", 0.374, 0.1387, 0.3723], ["O", 0.2345, 0.9698, 0.6302], ["O", 0.4663, 0.8768, 0.6597], ["N", 0.0911, 0.4976, 0.0092], ["O", 0.7949, 0.1874, 0.9594], ["Ti", 0.7696, 0.4276, 0.1613], ["O", 0.653, 0.5911, 0.6511], ["O", 0.9066, 0.3317, 0.1614], ["N", 0.3091, 0.5177, 0.3903], ["Ti", 0.5467, 0.5764, 0.7717], ["Ti", 0.997, 0.5029, 0.8639], ["O", 0.269, 0.0337, 0.0765], ["O", 0.2422, 0.7388, 0.314], ["Ti", 0.4948, 0.84, 0.2505], ["N", 0.0136, 0.6338, 0.3423], ["Si", 0.7622, 0.696, 0.169], ["N", 0.7573, 0.1059, 0.3858], ["O", 0.7659, 0.7, 0.3095], ["Si", 0.349, 0.2734, 0.6281], ["N", 0.1724, 0.6564, 0.7277], ["O", 0.88, 0.4071, 0.9106], ["Ti", 0.037, 0.6922, 0.6246], ["N", 0.9691, 0.1866, 0.3593], ["O", 0.1261, 0.3243, 0.4833], ["N", 0.666, 0.3819, 0.0182], ["O", 0.0485, 0.0715, 0.1081], ["N", 0.1387, 0.3963, 0.2518], ["N", 0.307, 0.4294, 0.9203], ["Ti", 0.264, 0.046, 0.7732], ["N", 0.3868, 0.9383, 0.3553], ["N", 0.0867, 0.8752, 0.2579], ["O", 0.5106, 0.0852, 0.0794], ["O", 0.1599, 0.2535, 0.0253], ["O", 0.4619, 0.3594, 0.1204], ["Ti", 0.5765, 0.2225, 0.7791], ["Ti", 0.7752, 0.6791, 0.7057], ["Ti", 0.4274, 0.9765, 0.0072], ["Ti", 0.2019, 0.3154, 0.8588], ["N", 0.7215, 0.8357, 0.7146], ["O", 0.2179, 0.0829, 0.313], ["Si", 0.0993, 0.7564, 0.3552], ["Ti", 0.8373, 0.1812, 0.2628], ["O", 0.8279, 0.825, 0.1337], ["Si", 0.7621, 0.0592, 0.9013], ["O", 0.7124, 0.9763, 0.0089], ["Si", 0.3448, 0.6608, 0.3865], ["O", 0.532, 0.1283, 0.3671], ["O", 0.2569, 0.6698, 0.9595], ["O", 0.0304, 0.8553, 0.0013], ["Si", 0.6326, 0.0264, 0.3718], ["Ti", 0.2741, 0.5703, 0.6122], ["O", 0.4032, 0.0333, 0.8548], ["Ti", 0.8876, 0.0839, 0.4886], ["O", 0.4887, 0.2394, 0.6458], ["N", 0.517, 0.838, 0.9223], ["O", 0.8458, 0.1071, 0.6398], ["O", 0.7507, 0.4775, 0.3039], ["O", 0.5239, 0.4265, 0.7965], ["O", 0.3127, 0.1902, 0.5137], ["O", 0.7135, 0.3059, 0.7841], ["Ti", 0.4554, 0.8495, 0.4954], ["O", 0.5944, 0.9307, 0.4742], ["O", 0.0861, 0.3981, 0.7824], ["O", 0.8822, 0.9945, 0.8524], ["Ti", 0.061, 0.3671, 0.1171], ["Ti", 0.8467, 0.9462, 0.6766], ["Si", 0.7411, 0.9454, 0.144], ["N", 0.6489, 0.0644, 0.8005], ["N", 0.6346, 0.9404, 0.2445], ["O", 0.929, 0.4476, 0.4369], ["Ti", 0.5742, 0.9102, 0.7744], ["O", 0.6755, 0.6603, 0.8649], ["N", 0.1295, 0.0795, 0.8772], ["O", 0.8723, 0.6638, 0.5609], ["Ti", 0.8618, 0.5944, 0.3991]]}, "structure_after_r2scan": {"lattice_angstrom": [[11.392, 0.143, 0.119], [0.143, 11.055, -0.338], [0.119, -0.338, 11.374]], "sites_fractional": [["Ti", 0.5706, 0.2565, 0.0987], ["O", 0.1255, 0.5613, 0.5349], ["O", 0.8648, 0.9212, 0.5162], ["Ti", 0.9897, 0.9243, 0.1361], ["Si", 0.7583, 0.327, 0.9221], ["Ti", 0.0509, 0.9353, 0.8588], ["O", 0.8186, 0.5765, 0.108], ["Ti", 0.1151, 0.1751, 0.4255], ["Ti", 0.3116, 0.4229, 0.246], ["O", 0.8495, 0.0391, 0.1813], ["Si", 0.5846, 0.7075, 0.9698], ["O", 0.4924, 0.595, 0.9555], ["O", 0.2932, 0.5434, 0.136], ["Si", 0.1584, 0.1079, 0.0285], ["Ti", 0.2574, 0.9265, 0.2396], ["Si", 0.1093, 0.9293, 0.5828], ["O", 0.9303, 0.623, 0.7785], ["O", 0.3901, 0.8565, 0.1329], ["Ti", 0.2824, 0.7241, 0.8154], ["O", 0.219, 0.8792, 0.8335], ["O", 0.344, 0.2616, 0.2775], ["O", 0.3389, 0.7143, 0.5231], ["N", 0.4859, 0.7289, 0.3599], ["Ti", 0.0743, 0.4642, 0.3996], ["O", 0.4035, 0.6323, 0.7248], ["O", 0.6883, 0.2613, 0.2075], ["Si", 0.2291, 0.5403, 0.0113], ["N", 0.0178, 0.8815, 0.6962], ["O", 0.5095, 0.2511, 0.9274], ["N", 0.2774, 0.2146, 0.746], ["O", 0.33, 0.4114, 0.6194], ["O", 0.0622, 0.0577, 0.5307], ["N", 0.0979, 0.8025, 0.4954], ["O", 0.6312, 0.7245, 0.1088], ["Ti", 0.4628, 0.4223, 0.9609], ["Ti", 0.3725, 0.1384, 0.3644], ["O", 0.2403, 0.9675, 0.6258], ["O", 0.474, 0.8766, 0.6581], ["N", 0.0829, 0.5008, 0.0133], ["O", 0.7862, 0.1895, 0.9659], ["Ti", 0.764, 0.4273, 0.1685], ["O", 0.6582, 0.5759, 0.6532], ["O", 0.9048, 0.3321, 0.1726], ["N", 0.3236, 0.5164, 0.3854], ["Ti", 0.5471, 0.5683, 0.7693], ["Ti", 0.9905, 0.5, 0.8714], ["O", 0.2682, 0.0279, 0.077], ["O", 0.2474, 0.7415, 0.3133], ["Ti", 0.5021, 0.8416, 0.2466], ["N", 0.0126, 0.6333, 0.3399], ["Si", 0.7656, 0.6994, 0.1699], ["N", 0.7546, 0.1159, 0.3966], ["O", 0.7699, 0.714, 0.3102], ["Si", 0.3525, 0.2663, 0.6281], ["N", 0.1764, 0.6582, 0.7158], ["O", 0.879, 0.4012, 0.9195], ["Ti", 0.0415, 0.6914, 0.6169], ["N", 0.9675, 0.1774, 0.3652], ["O", 0.1224, 0.3267, 0.4796], ["N", 0.6606, 0.3897, 0.0254], ["O", 0.0477, 0.0744, 0.1084], ["N", 0.1397, 0.3994, 0.2475], ["N", 0.3014, 0.4252, 0.923], ["Ti", 0.2707, 0.041, 0.774], ["N", 0.3898, 0.9438, 0.3498], ["N", 0.0877, 0.8692, 0.2493], ["O", 0.5086, 0.0914, 0.083], ["O", 0.1633, 0.2569, 0.0344], ["O", 0.4545, 0.3723, 0.1248], ["Ti", 0.5771, 0.2222, 0.7784], ["Ti", 0.7791, 0.6668, 0.7101], ["Ti", 0.4288, 0.9773, 0.0085], ["Ti", 0.1942, 0.3067, 0.8627], ["N", 0.7273, 0.8289, 0.7193], ["O", 0.2125, 0.0769, 0.3127], ["Si", 0.1002, 0.7562, 0.349], ["Ti", 0.8362, 0.1891, 0.2762], ["O", 0.8308, 0.825, 0.1292], ["Si", 0.7598, 0.0572, 0.9051], ["O", 0.7144, 0.9743, 0.0096], ["Si", 0.3519, 0.6639, 0.3826], ["O", 0.5294, 0.1423, 0.3701], ["O", 0.2428, 0.6708, 0.9564], ["O", 0.0302, 0.8548, 0.9918], ["Si", 0.6309, 0.0379, 0.3751], ["Ti", 0.2825, 0.5681, 0.5966], ["O", 0.4055, 0.0295, 0.8582], ["Ti", 0.8844, 0.0792, 0.4936], ["O", 0.4898, 0.224, 0.6452], ["N", 0.5233, 0.8371, 0.9223], ["O", 0.8453, 0.1067, 0.6466], ["O", 0.739, 0.4909, 0.3085], ["O", 0.517, 0.4179, 0.7954], ["O", 0.3105, 0.187, 0.51], ["O", 0.7132, 0.3051, 0.7887], ["Ti", 0.4562, 0.8579, 0.4938], ["O", 0.5901, 0.9429, 0.4729], ["O", 0.0833, 0.3924, 0.7858], ["O", 0.884, 0.996, 0.8533], ["Ti", 0.0542, 0.3733, 0.1198], ["Ti", 0.8475, 0.9435, 0.6787], ["Si", 0.7431, 0.9505, 0.1434], ["N", 0.651, 0.0612, 0.8033], ["N", 0.6373, 0.9476, 0.2453], ["O", 0.9213, 0.4481, 0.4232], ["Ti", 0.5781, 0.9056, 0.7748], ["O", 0.6777, 0.6485, 0.8664], ["N", 0.1351, 0.0872, 0.8796], ["O", 0.8764, 0.6626, 0.5648], ["Ti", 0.8601, 0.6027, 0.3972]]}, "run_times": ["r²SCAN and HSE06 on the channel's crystal in our DFT code (8 atoms): 44 s on 16 vCPUs (Intel Xeon).", "melt and quench of the insulator on the channel with PET-MAD, 10 runs (239 atoms): 668 to 1,342 s each on 16 vCPUs (AMD EPYC, Intel Xeon).", "r²SCAN relaxation of the stack in our DFT code, 10 runs (239 atoms): 258 to 755 s each on 16 vCPUs (AMD EPYC, Intel Xeon).", "melt, quench and vibrations of the glass with PET-MAD, on its energy's gradient, 6 runs (110 atoms): 3,798 to 5,255 s each on 4 vCPUs (AMD EPYC, Intel Xeon).", "r²SCAN relaxation of the glass in our DFT code, 6 runs (110 atoms): 140 to 404 s each on 16 vCPUs (AMD EPYC, Intel Xeon).", "levels of the glass in our DFT code, once with HSE06 and twice with dielectric-dependent PBE0, 6 runs (110 atoms): 355 to 1,153 s each on 16 vCPUs (AMD EPYC, Intel Xeon)."]}